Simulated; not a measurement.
{"formula": "Cs2KAsCl6", "space_group": "Fm-3m", "property": "refractive index and optical absorption", "method": {"name": "r²SCAN+rVV10 by independent particles, moved to HSE06's gap, without excitons, local fields, phonons or spin–orbit coupling", "program": "dft", "known_error": "In our tests on 54 crystals with direct gaps over 1.2 eV, it missed the refractive index measured below the gap by 3% on average, while Abbe numbers were about a quarter too high, and absorption near the edge was often only half the measured."}, "notes": ["The onsets rest on HSE06's gap, which is too narrow in such halides, and leave out excitons, which lower a real edge and so take back part of that error. In our tests on five, that gap lay from 1.5 eV under the measured edge of absorption to 0.3 above it.", "The remaining notes are on the crystal's structure and ground state.", "The gap of a halide in r²SCAN+rVV10 is typically 25 to 35% too narrow, by our tests."], "values": {"refractive_index_at_long_wavelengths": 1.83, "electronic_permittivity": 3.35, "refractive_index_at_589_nm": 1.88, "abbe_number": 21, "onset_of_direct_absorption_at_1_per_μm_eV": 4.32, "onset_above_band_gap_eV": 0.0, "onset_of_direct_absorption_at_10_per_μm_eV": 4.45, "direct_absorption_at_589_nm_per_μm": 0, "efficiency_of_an_ideal_solar_cell_0.5_μm_thick_by_direct_absorption_percent": 0.0}, "structure": {"cell": {"a": 10.813}, "sites": [["Cs", "8c", 0.25, 0.25, 0.25], ["K", "4a", 0, 0, 0], ["As", "4b", 0.5, 0.5, 0.5], ["Cl", "24e", 0.2701, 0, 0]], "relaxed_in": "r²SCAN+rVV10", "starting_structure": "a calculated one from the Open Quantum Materials Database"}, "ground_state": {"method": "r²SCAN+rVV10", "program": "dft", "energy_above_hull_meV_per_atom": 32, "magnetic_order": "none"}, "notes_on_the_results": {"notes": ["Every transition is moved up by 0.63 eV, which makes the least direct gap 4.32 eV, as in HSE06. That is also its band gap.", "The transition across r²SCAN+rVV10's least direct gap, at L, is allowed: its Kane energy 2|p|²/m is 1.82 eV, as a mean over polarisations.", "Up to 11 eV, the mean ε₂, smoothed by 0.1 eV, has peaks of 6.4 at 5.0 eV, 1.2 at 5.7 eV, 8.5 at 6.9 eV and 4.1 at 9.0 eV."]}, "run_times": {"this_property": ["HSE06 single point with band energies (10 atoms, 16 k-points, bands at 2 k-points): 15 s on 16 vCPUs (Intel Xeon).", "r²SCAN+rVV10 single point with independent-particle optics (10 atoms, 4×4×4 k-mesh, 98 bands, k·p interpolation between the k-points): 33 s on 4 vCPUs (Intel Xeon).", "r²SCAN+rVV10 single point with independent-particle optics (10 atoms, 4×4×4 k-mesh, 1 k-point for the optics, 27 empty bands): 26 s on 4 vCPUs (Intel Xeon).", "Together these used 7.9 vCPU-minutes."]}}